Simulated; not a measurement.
{"formula": "Pd", "space_group": "P6_3/mmc", "property": "magnetic moments under pressure", "method": {"name": "r²SCAN, from cells of slightly less and more volume with the shape and atoms relaxed, at 0 K", "program": "dft", "known_error": "In our tests of r²SCAN on three strongly magnetic metals, the net moment's fall with pressure was within 12% of the measured one in two of them, but three times too small in YFe₂, and in 29 crystals whose d ln m/d ln V was 1 or more, another meta-GGA found no magnetic order in half, and typically differed by a factor of two in the rest."}, "caution": "The crystal's structure or ground state is in some doubt; see the notes after the results.", "values": {"log_moment_slope_with_log_volume": 0.25, "hydrostatic_bulk_modulus_GPa": 183}, "measured": ["Measured on Pd (fcc, Fm-3m): bulk modulus 180 GPa.", "Measured on Pd (fcc, Fm-3m): bulk modulus 189 GPa (293 K, adiabatic).", "Measured on Pd (Fm-3m): bulk modulus 189 GPa (isothermal)."], "structure": {"cell": {"a": 2.76, "c": 9.095}, "sites": [["Pd", "2a", 0, 0, 0], ["Pd", "2c", "1/3", "2/3", 0.25]], "relaxed_in": "r²SCAN", "starting_structure": "a calculated one from the Open Quantum Materials Database"}, "ground_state": {"method": "r²SCAN", "program": "dft", "energy_above_hull_meV_per_atom": 14, "magnetic_order": "ferromagnetic"}, "notes_on_the_results": {"notes": ["With 2% less and more volume (steps of 0.02 in ln V), and the shape and atoms relaxed, in the same magnetic order, the pressure changes by +3.86 and −3.45 GPa, which is a bulk modulus of 183 GPa. Each 1% of volume changes a by 0.33% and c by 0.35%.", "The integral of the spin density's size, which is 0.47 μB per atom, changes by −0.52% when squeezed and by +0.46% when stretched, so d ln m/d ln V is 0.25. The net moment changes by −0.001 and +0.001 μB per formula unit.", "The remaining notes are on the crystal's structure and ground state.", "Another structure of this formula, a measured one (COD 9008478) in space group Fm-3m, lies 14 meV per atom below the crystal.", "DFT often gives a metal weak moments that the real one lacks, so this one's may not be real."]}, "run_times": {"this_property": ["r²SCAN relaxation in a fixed cell, 7 runs (4 atoms, 4,608 k-points, spin-polarised, 1 step): 11 to 14 s each on 16 vCPUs (AMD EPYC), summing to 87 s."]}}